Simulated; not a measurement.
{"formula": "Ni2InTe", "space_group": "Pbcm", "property": "orbital make-up of the electronic states", "method": {"name": "r²SCAN, with Löwdin's projections of the states", "program": "our DFT code", "known_error": "In our tests on 61 crystals, our DFT code and VASP agreed within 0.05 eV on a centre and 1 point on a share nine times in ten, but another choice of orbitals often changes a share by 10 to 60% of itself, and typically moves a centre by 0.1 eV, or by 0.3 for an early metal's d and 0.7 for a metal's p."}, "notes": ["Our DFT code projects the states on free atoms' orbitals, made orthogonal by Löwdin's method, and our own script averages over energy, so counts and shares are approximate.", "A shell's centre is the mean energy of the middle 80% of its filled states, over all its element's atoms, and its marks are the means around their 10% and 90% points. Its count includes its share of the bonds, so a formally empty shell has one too.", "Energies are from the Fermi level, and states are counted down to −12 eV, or −17 for In 5s, In 5p, Te 5s and Te 5p. A shell may have gaps between its marks, so its centre is a mean and needn't be a level. Weight in a distant band can pull a mark far out, and the centre too.", "Densities of states are of both spins, and are converged to about 5%, except beside narrow peaks and in dips. Those at the Fermi level are averaged over about 0.1 eV, so beside a steep edge they take in its tail.", "The rest of the states lies in shells that aren't named, such as most elements' outer s, or in no orbital, as between the atoms. Most metals' empty p shells aren't projected on, so their neighbours' counts and shares take in part of that weight.", "These states are calculated without spin–orbit coupling, which would split In 5p and Te 5p."], "structure": {"cell": {"a": 7.994, "b": 6.809, "c": 5.12}, "sites": [["Ni", "4c", 0.1104, 0.25, 0], ["Ni", "4c", 0.6369, 0.25, 0], ["In", "4d", 0.3824, 0.0944, 0.25], ["Te", "4d", 0.1358, 0.5727, 0.25]], "relaxed_in": "r²SCAN", "starting_structure": "a calculated one from the Alexandria database"}, "values": {"filled_shells": {"Ni 3d": {"electrons_per_atom": 8.9, "centre_eV": -1.89, "lower_mark_eV": -3.5, "upper_mark_eV": -0.9}, "In 5s": {"electrons_per_atom": 1.3, "centre_eV": -5.62, "lower_mark_eV": -8.1, "upper_mark_eV": -2.5}, "In 5p": {"electrons_per_atom": 2.1, "centre_eV": -3.33, "lower_mark_eV": -8.4, "upper_mark_eV": -0.7}, "Te 5s": {"electrons_per_atom": 1.8, "centre_eV": -12.49, "lower_mark_eV": -13.8, "upper_mark_eV": -6.8}, "Te 5p": {"electrons_per_atom": 4.2, "centre_eV": -4.67, "lower_mark_eV": -7.0, "upper_mark_eV": -1.4}}, "states_at_the_fermi_level_per_eV_per_atom": 0.6, "mean_states_per_eV_per_atom_in_ranges_from_the_fermi_level": {"−1.5 to 0 eV": 1.08, "−0.3 to 0 eV": 0.65, "0 to 0.3 eV": 0.56, "0 to 1.5 eV": 0.38}, "shares_at_the_fermi_level_percent": {"Ni 3d": 58, "Te 5p": 20, "In 5p": 12, "In 5s": 3, "Te 5s": 2, "the rest": 5}, "states_at_the_fermi_level_per_eV_per_atom_of_its_element": {"Ni 3d": 0.7, "In 5s": 0.071, "In 5p": 0.29, "Te 5s": 0.056, "Te 5p": 0.49}}, "ground_state": {"method": "r²SCAN", "program": "our DFT code", "energy_above_hull_meV_per_atom": 56, "magnetic_order": "none"}, "notes_on_the_results": {"notes": ["Within 1.5 eV of the Fermi level the density of states, per eV and atom and averaged over about 0.1 eV, is highest (2.05) at the lower end of that range. Within 1.5 eV of the Fermi level it is lowest (0.22) at +0.55 eV."]}, "run_times": {"this_property": ["Our DFT code, r²SCAN single point with density of states (16 atoms, 175 k-points, 1,170-point k-mesh for the density of states): 59 s on 16 vCPUs (AMD EPYC)."]}}